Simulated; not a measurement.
{"formula": "Rb2CuHgBr6", "space_group": "P2_1/c", "property": "electric field gradients and quadrupole couplings", "method": {"name": "r²SCAN+U+rVV10 (U = 3 eV on Cu)", "program": "dft", "known_error": "These runs use the DFT code's usual PAW data, as the ground state did."}, "notes": ["The gradients are for atoms at rest. Vzz is the tensor's principal value of largest size. A coupling is the size of eQVzz/h, for the isotope's tabulated quadrupole moment Q (Stone, IAEA, INDC(NDS)-0833, 2021). A site's number counts its element's sites in the structure's order.", "Spin–orbit coupling is left out, which can move the gradients at and beside Hg. In our tests it moved some heavy elements' by next to nothing, and Bi's in Bi₂Se₃ by over half.", "We haven't compared a gradient at Hg with measurement, so the known error doesn't cover it.", "The gradients are those of the magnetic state, whose order, uneven filling of the orbitals or slight distortion can give a site a gradient or an asymmetry that the structure's symmetry forbids. Where it makes a site's atoms differ, the largest is given. An NQR line leaves out the hyperfine field of that order, which would split it.", "The remaining notes are on the crystal's structure and ground state.", "In our tests on five chlorides and bromides, the gap in r²SCAN with a U was up to 1.5 eV too narrow.", "r²SCAN+U+rVV10 can choose the wrong magnetic order, or give one to a crystal that really has none."], "caution": "Some of these results are doubtful; see the notes after them.", "structure": {"cell": {"a": 7.95, "b": 7.326, "c": 13.062, "beta": 124.39}, "sites": [["Rb", "4e", 0.2386, -0.0219, 0.7474], ["Cu", "2a", 0, 0, 0], ["Hg", "2d", 0.5, 0, 0.5], ["Br", "4e", 0.1695, 0.5012, 0.7244], ["Br", "4e", 0.2086, 0.2403, 0.5192], ["Br", "4e", 0.3366, 0.7309, 0.5297]], "relaxed_in": "r²SCAN+U+rVV10 (U = 3 eV on Cu)", "starting_structure": "a calculated one from the Alexandria database"}, "values": {"sites": {"Rb": {"Vzz_1e21_V_per_m2": 1.77, "asymmetry": 0.94, "isotope": "87Rb", "quadrupole_coupling_size_MHz": 5.71, "highest_NQR_line_MHz": 3.25}, "Cu": {"Vzz_1e21_V_per_m2": -8.11, "asymmetry": 0.01, "isotope": "63Cu", "quadrupole_coupling_size_MHz": 43.1, "highest_NQR_line_MHz": 21.6}, "Hg": {"Vzz_1e21_V_per_m2": -40.0, "asymmetry": 0.09, "Vzz_axis": "towards a neighbouring Br", "isotope": "201Hg", "quadrupole_coupling_size_MHz": 375, "highest_NQR_line_MHz": 188}, "Br1": {"Vzz_1e21_V_per_m2": 33.3, "asymmetry": 0.22, "isotope": "79Br", "quadrupole_coupling_size_MHz": 249, "highest_NQR_line_MHz": 125}, "Br2": {"Vzz_1e21_V_per_m2": 33.2, "asymmetry": 0.18, "isotope": "79Br", "quadrupole_coupling_size_MHz": 248, "highest_NQR_line_MHz": 125}, "Br3": {"Vzz_1e21_V_per_m2": 45.3, "asymmetry": 0.02, "isotope": "79Br", "quadrupole_coupling_size_MHz": 338, "highest_NQR_line_MHz": 169}}}, "ground_state": {"method": "r²SCAN+U+rVV10", "program": "dft", "energy_above_hull_meV_per_atom": 11, "magnetic_order": "antiferromagnetic"}, "notes_on_the_results": {"notes": ["Among the atoms of Hg, Vzz lies along 2 different directions.", "Where the asymmetry is near 1, Vzz's sign and axis say little.", "The remaining notes are on the crystal's structure and ground state.", "The electrons with a U may settle in several states, and this is the lowest that a search found in this cell."]}, "run_times": {"this_property": ["r²SCAN+U+rVV10 single point with electric field gradients (40 atoms, 32 k-points, spin-polarised): 45 s on 16 vCPUs (Intel Xeon)."]}}